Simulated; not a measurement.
{"formula": "Y3Rh9Sn3As2", "space_group": "P-62m", "property": "relaxed structure and formation energy", "method": {"name": "r²SCAN", "program": "dft", "known_error": "On alloys and other crystals with few anions or none in our tests, it missed measured formation enthalpies by 0.05 eV per atom and volumes by 1.5% on average. Its competing phases and elements may have used any of our builds. Put on one zero, their energies agreed within 0.13 meV per atom in nine of ten, but about one magnetic run in fifty ended in another state."}, "notes": ["A learned potential took the relaxation's first steps, and DFT finished it. No distortion of lower symmetry was looked for, except any that an order of spins or orbitals brings, so the crystal may be unstable against one.", "The values with spin–orbit coupling rest on a further run, with no atom moved. All the others leave it out.", "The hull is built from a list of measured and predicted phases of these elements, in the same method. Most of those were relaxed by a learned potential and then loosely by DFT, which in a few left the potential's cell as it was.", "In our tests the cohesive energies of 22 transition metals missed by 0.4 eV per atom on average, and a compound carries its elements' errors in proportion.", "The states at the Fermi level are averaged over about 0.1 eV.", "A label such as Rh1 counts that element's sites, in the structure's order.", "Our list of phases has no other structure of this formula, so none was compared.", "r²SCAN puts grey tin, the reference for Sn, about 0.1 eV per atom too far below white tin, the metal (against the real difference in Mehl et al., arXiv:2010.07168). So a metal's formation energy can be about 0.1 eV too high for each Sn atom, as our fit to measured intermetallics also finds, with a wide scatter. That changes its energy above the hull only where elemental Sn is a competing phase."], "structure": {"cell": {"a": 9.668, "c": 3.629}, "sites": [["Y", "3f", 0.3958, 0, 0], ["Rh", "3g", 0.1643, 0, 0.5], ["Rh", "6k", 0.1803, 0.7013, 0.5], ["Sn", "3f", 0.7624, 0, 0], ["As", "2c", "1/3", "2/3", 0]], "relaxed_in": "r²SCAN", "before_relaxation": {"source": "a guess, made by putting other elements into another crystal's structure, and relaxing or resizing it with learned potentials", "space_group": "P-62m", "cell": {"a": 9.681, "c": 3.612}, "sites": [["Y", "3f", 0.4008, 0, 0], ["Rh", "3g", 0.1666, 0, 0.5], ["Rh", "6k", 0.1811, 0.7044, 0.5], ["Sn", "3f", 0.7666, 0, 0], ["As", "2c", "1/3", "2/3", 0]]}}, "values": {"formation_energy_eV_per_atom": -0.821, "energy_above_hull_meV_per_atom": 0, "cohesive_energy_eV_per_atom": 5.34, "band_gap_eV": 0.0, "states_at_fermi_level_per_eV_per_atom": 0.41, "unenhanced_sommerfeld_coefficient_mJ_per_K2_per_mol_of_atoms": 0.96, "density_g_per_cm3": 9.6, "volume_Å3_per_atom": 17.28, "magnetic_order": "none", "formation_energy_with_spin_orbit_eV_per_atom": -0.817, "band_gap_with_spin_orbit_eV": 0.0, "states_at_fermi_level_with_spin_orbit_per_eV_per_atom": 0.4, "dimensions_of_bonding": 3, "is_polar": false, "nearest_neighbours_Å": {"Rh–As": 2.47, "Rh–Sn": 2.73, "Y–Rh": 2.88}, "neighbours": {"Y": "10 Rh (2 at 2.88, 4 at 3.15 and 4 at 3.16 Å), 2 As at 2.97 Å, 3 Sn (2 at 3.34 and 1 at 3.54 Å) and 2 Y at 3.63 Å", "Rh1": "4 Sn at 2.73 Å, 4 Rh (2 at 2.75 and 2 at 2.97 Å) and 2 Y at 2.88 Å", "Rh2": "2 As at 2.47 Å (95° apart), 2 Sn at 2.78 Å, 4 Rh (2 at 2.90, 1 at 2.97 and 1 at 3.02 Å) and 4 Y (2 at 3.15 and 2 at 3.16 Å)", "Sn": "8 Rh (4 at 2.73 and 4 at 2.78 Å) and 2 Y at 3.34 Å [1 more Y at 3.54 Å]", "As": "6 Rh at 2.47 Å and 3 Y at 2.97 Å [AsRh₆Y₃ tricapped trigonal prism]"}, "shortest_distances_of_other_pairs_Å": {"Sn–Sn": 3.63}, "lowest_mixture_of_other_formulas": [{"formula": "YRh4Sn2", "space_group": "Pnma", "share_of_atoms": 0.595, "formation_energy_eV_per_atom": -0.653, "structure_is_by_analogy": true}, {"formula": "Y3Rh7As4", "space_group": "C2/m", "share_of_atoms": 0.366, "formation_energy_eV_per_atom": -0.99, "structure_is_from": "Alexandria"}, {"formula": "YAs", "space_group": "Fm-3m", "share_of_atoms": 0.026, "formation_energy_eV_per_atom": -1.816, "structure_is_from": "the Materials Project"}, {"formula": "RhSn", "space_group": "Pnma", "share_of_atoms": 0.013, "formation_energy_eV_per_atom": -0.488, "structure_is_by_analogy": true}], "energy_above_that_mixture_meV_per_atom": -16}, "notes_on_the_results": {"notes": ["The formation energy is relative to hcp Y (ferromagnetic in r²SCAN, unlike the real metal; the moments lower that metal by about 40 meV per Y atom), fcc Rh, grey Sn and black As (not its usual form).", "The RhSn in the mixture lies 27 meV per atom below a measured form, which is in space group P2_13 (COD 1538742).", "The relaxed crystal is itself among the listed phases, one built by analogy with a form of Ho₃Rh₉Sn₃Si₂.", "No lower state came from starting with parallel spins."]}, "run_times": {"relaxation_and_ground_state": ["The learned potential PET-MAD, first guess at the structure, which DFT may not use (17 atoms): 17 s on 4 vCPUs (AMD EPYC).", "r²SCAN single point, 5 runs (17 atoms): from 17 s (160 k-points, light settings) to 32 s (160 k-points, spin-polarised, light settings) on 4 vCPUs (AMD EPYC), summing to 2.3 min.", "r²SCAN relaxation (17 atoms, 160 k-points, 6 steps): 19 s on 16 vCPUs (Intel Xeon).", "r²SCAN single point with band energies (17 atoms, 176 k-points, bands at 100 k-points): 21 s on 16 vCPUs (AMD EPYC).", "r²SCAN single point with density of states (17 atoms, 72 k-points, 576-point k-mesh for the density of states): 16 s on 16 vCPUs (Intel Xeon).", "r²SCAN+SOC single point with density of states (17 atoms, 72 k-points, 576-point k-mesh for the density of states): 48 s on 16 vCPUs (AMD EPYC).", "Together these used 38 vCPU-minutes."]}}